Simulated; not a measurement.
{"formula": "CuAlTe2", "space_group": "Pm", "property": "electric field gradients and quadrupole couplings", "method": {"name": "r²SCAN+rVV10", "program": "dft", "known_error": "In our tests on 74 crystals, 83 quadrupole couplings of various elements lay typically 10% from the measured ones, and within 25% four times in five, though small ones can be far off."}, "notes": ["The gradients are for atoms at rest. Vzz is the tensor's principal value of largest size. A coupling is the size of eQVzz/h, for the isotope's tabulated quadrupole moment Q (Stone, IAEA, INDC(NDS)-0833, 2021). A site's number counts its element's sites in the structure's order.", "Spin–orbit coupling is left out, which can move the gradients at and beside Te. In our tests it moved some heavy elements' by next to nothing, and Bi's in Bi₂Se₃ by over half.", "The remaining notes are on the crystal's structure and ground state.", "r²SCAN+rVV10 puts Cu's and Ag's filled d levels too high, so such a compound's gap is typically 0.6 to 1.1 eV too narrow, and can close.", "With spin–orbit coupling a gap in r²SCAN+rVV10 is usually too narrow, so it needn't be nearer the real one than the gap without."], "values": {"sites": {"Cu": {"Vzz_1e21_V_per_m2": -2.27, "asymmetry": 0.1, "Vzz_axis": "at 57° to its shortest bond (to Te)", "isotope": "63Cu", "quadrupole_coupling_size_MHz": 12.1, "highest_NQR_line_MHz": 6.04}, "Al": {"Vzz_1e21_V_per_m2": -0.27, "asymmetry": 0.42, "isotope": "27Al", "quadrupole_coupling_size_MHz": 0.957, "highest_NQR_line_MHz": 0.278}, "Te1": {"Vzz_1e21_V_per_m2": -16.6, "asymmetry": 0.28}, "Te2": {"Vzz_1e21_V_per_m2": -13.9, "asymmetry": 0.62}}}, "structure": {"cell": {"a": 4.091, "b": 4.085, "c": 6.309, "beta": 90.81}, "sites": [["Cu", "1a", 0, 0, 0], ["Al", "1b", 0.4561, 0.5, 0.9987], ["Te", "1a", 0.4845, 0, 0.7301], ["Te", "1b", 0.9565, 0.5, 0.2677]], "relaxed_in": "r²SCAN+rVV10", "starting_structure": "a calculated one from the Alexandria database"}, "ground_state": {"method": "r²SCAN+rVV10", "program": "dft", "energy_above_hull_meV_per_atom": 55, "magnetic_order": "none"}, "notes_on_the_results": {"notes": ["By Löwdin's projections, Cu's d orbitals hold 9.81 electrons, and dxy + dx²−y² − (dxz + dyz)/2 − dz² is −0.02, with z along the axis of Vzz. These counts move charge from anions to cations, so they compare only between sites with like neighbours, and to about 0.03 electron. A positive imbalance makes Vzz more positive, but uneven p orbitals, which aren't counted, often outweigh it.", "The remaining notes are on the crystal's structure and ground state.", "The crystal lies 55 meV per atom above another structure of this formula, a measured one (COD 1542203) in space group I-42d."]}, "run_times": {"this_property": ["r²SCAN+rVV10 single point with electric field gradients (4 atoms, 360 k-points): 16 s on 4 vCPUs (AMD EPYC).", "r²SCAN+rVV10 single point (4 atoms, 360 k-points): 13 s on 4 vCPUs (AMD EPYC).", "Together these used 1.9 vCPU-minutes."]}}